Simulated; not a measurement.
{"formula": "CaMnCuGe2", "space_group": "I-4m2", "property": "Bader charges", "method": {"name": "r²SCAN, with Bader's analysis of the density", "program": "our DFT code", "known_error": "In our tests on over 100 crystals, our DFT code's and VASP's mean charges of an element differed by 0.01 e in the median, and by about 0.3 e at most, in perchlorates, where our DFT code's match a calculation with all the electrons."}, "notes": ["A Bader charge is not an oxidation state: in a salt it's usually smaller, and in an alloy it also counts how the atoms share the space.", "Our own script averages the atoms' charges, and gives any maximum of the density on a bond between two like atoms of a non-metal or metalloid to those atoms.", "Electrons between the atoms, as in an electride, count as an atom's unless the density has a maximum there.", "The remaining notes are on the crystal's structure and ground state.", "r²SCAN can give a metal moments that are too large, or that the real one lacks, and can choose the wrong order."], "values": {"mean_charges_e": {"Ca": 1.41, "Mn": 0.55, "Cu": -0.19, "Ge": -0.89}, "mean_basin_volumes_Å3": {"Ca": 13.9, "Mn": 14.3, "Cu": 15.9, "Ge": 23.5}}, "structure": {"cell": {"a": 4.145, "c": 10.596}, "sites": [["Ca", "2a", 0, 0, 0], ["Mn", "2c", 0, 0.5, 0.25], ["Cu", "2d", 0, 0.5, 0.75], ["Ge", "4e", 0, 0, 0.3805]], "relaxed_in": "r²SCAN", "starting_structure": "a calculated one from the Alexandria database"}, "ground_state": {"method": "r²SCAN", "program": "our DFT code", "energy_above_hull_meV_per_atom": 13, "magnetic_order": "antiferromagnetic"}, "run_times": {"this_property": ["Our DFT code, r²SCAN single point with Bader charges (10 atoms, 486 k-points, spin-polarised): 25 s on 16 vCPUs (AMD EPYC)."]}}